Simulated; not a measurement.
{"formula": "KNaThBr6", "space_group": "P-31c", "property": "effective masses", "method": {"name": "r²SCAN+rVV10 without spin–orbit coupling or phonons, as the bare bands' conductivity masses, averaged over each edge's carriers at 300 K", "program": "The DFT code and BoltzTraP2 26.3.1"}, "notes": ["A carrier's mass is the harmonic mean over directions.", "The distance to the next band is the least at one k-point, among the states within 0.1 eV of the edge.", "A density-of-states mass gives the effective density of states at 300 K, and can lie under the conductivity mass where a band isn't parabolic.", "Values are capped at 50 mₑ. A heavier mass is only rough, and the interpolation's noise can make it far too light.", "In reality an actinide's 5f bands are much changed by spin–orbit coupling and by correlation, which are left out, so the figures for any edge that is made of them are only a rough guide.", "Coordinates of k are in the reciprocal axes of the conventional cell.", "The remaining notes are on the crystal's structure and ground state.", "The gap of a halide in r²SCAN+rVV10 is typically 25 to 35% too narrow, by our tests.", "With spin–orbit coupling a gap in r²SCAN+rVV10 is usually too narrow, so it needn't be nearer the real one than the gap without."], "caution": "Some of these results are doubtful; see the notes after them.", "values": {"electron_mass_mₑ": "over 50", "electron_masses_by_direction_mₑ": {"in the ab plane": "over 50", "along c": "over 50"}, "electron_density_of_states_mass_mₑ": 35, "effective_density_of_conduction_states_at_300_K_per_cm3": 5.3e+21, "conduction_bottom_at": "M", "distance_to_the_next_conduction_band_eV": 0.0, "hole_mass_mₑ": 9.8, "hole_masses_by_direction_mₑ": {"in the ab plane": 22, "along c": 4.7}, "hole_density_of_states_mass_mₑ": 24, "effective_density_of_valence_states_at_300_K_per_cm3": 3e+21, "valence_top_at": "near k = (0.67, −0.33, 0.42)", "distance_to_the_next_valence_band_eV": 0.0}, "structure": {"cell": {"a": 7.454, "c": 13.605}, "sites": [["K", "2b", 0, 0, 0], ["Na", "2c", "1/3", "2/3", 0.25], ["Th", "2d", "2/3", "1/3", 0.25], ["Br", "12i", 0.009, 0.3682, 0.6296]], "relaxed_in": "r²SCAN+rVV10", "starting_structure": "a calculated one from the Alexandria database"}, "ground_state": {"method": "r²SCAN+rVV10", "program": "dft", "energy_above_hull_meV_per_atom": 21, "magnetic_order": "none"}, "notes_on_the_results": {"notes": ["The conduction band comes within 0.02 eV of its bottom at a point near k = (0.67, −0.33, 0.42) too.", "Electrons, whose edge lies at M: 540 mₑ in the ab plane and 3100 along c, with a harmonic mean of 740. Their band comes within 0.02 eV of that edge at a point near k = (0.67, −0.33, 0.42), where the gap counts as direct. Their density-of-states mass, with all bands and valleys, is 35.3 mₑ. Two bands meet at the edge, to within 5 meV.", "HSE06 puts the valence top at M, so the holes' masses may differ from these.", "With spin–orbit coupling the conduction bottom is at Γ, so the electrons' masses may differ from these.", "With spin–orbit coupling the valence top is at Γ, so the holes' masses may differ from these."], "on_the_method": {"known_error": "We have no test on bands as narrow as its electrons' and holes', whose masses depend strongly on the functional, and whose real carriers often hop as small polarons."}}, "run_times": {"this_property": ["r²SCAN+rVV10 single point with band energies, 5 runs (18 atoms, 18 k-points): from 12 s (bands at 17 k-points) to 67 s (bands at 320 k-points) on 16 vCPUs, summing to 3.1 min.", "r²SCAN+rVV10 single point with band energies, 2 runs (18 atoms, 18 k-points): 16 s (bands at 6 k-points) and 16 s (bands at 2 k-points) on 4 vCPUs (Intel Xeon).", "BoltzTraP2, band interpolation and Boltzmann transport (18 atoms, 28 bands, 368 irreducible k-points): 18 s on 4 vCPUs (AMD EPYC).", "Together these used 54 vCPU-minutes."]}}